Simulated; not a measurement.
{"formula": "Sc4FeRh5", "space_group": "P4/mmm", "property": "plasma frequency and Fermi velocity", "method": {"name": "r²SCAN", "program": "The DFT code and BoltzTraP2 26.3.1", "known_error": "In our tests on 28 metals, its plasma frequencies missed the measured ones by 13% in the median and were mostly too high, most of all in the magnets Fe and FeSn, at 1.7 and 2.6 times the measured."}, "notes": ["The sums over the Fermi surface are at 300 K, without spin–orbit coupling. The plasma frequency is Drude's, unscreened. All electrons are taken to have one mean free path λ, which isn't calculated. Correlations that make electrons heavier are left out.", "These are the figures of the magnetic order that is given, and can change much with that order.", "The remaining notes are on the crystal's structure and ground state.", "r²SCAN puts the magnetic metals Cr, Fe and Co too low in energy beside many of their compounds, so one that has been made can seem unstable, most of all where that element is among its competing phases.", "r²SCAN can give a metal moments that are too large, or that the real one lacks, and can choose the wrong order."], "caution": "Some of these results are doubtful; see the notes after them.", "structure": {"cell": {"a": 3.177, "c": 15.749}, "sites": [["Sc", "2g", 0, 0, 0.1916], ["Sc", "2g", 0, 0, 0.3971], ["Fe", "1a", 0, 0, 0], ["Rh", "1d", 0.5, 0.5, 0.5], ["Rh", "2h", 0.5, 0.5, 0.0894], ["Rh", "2h", 0.5, 0.5, 0.2949]], "relaxed_in": "r²SCAN", "starting_structure": "a calculated one from the Alexandria database"}, "values": {"plasma_frequency_eV": 2.45, "rms_fermi_velocity_1e5_m_per_s": 3.38, "resistivity_times_mean_free_path_1e-16_ohm_m2": 33.1, "lowest_plasma_frequency_eV": 2.01, "highest_plasma_frequency_eV": 2.64, "resistivity_times_mean_free_path_along_best_axis_1e-16_ohm_m2": 27.8, "resistivity_times_mean_free_path_along_worst_axis_1e-16_ohm_m2": 53.5}, "ground_state": {"method": "r²SCAN", "program": "dft", "energy_above_hull_meV_per_atom": 28, "magnetic_order": "antiferromagnetic"}, "notes_on_the_results": {"notes": ["The plasma frequency is 2.64 eV in the ab plane and 2.01 along c, with a root mean square of 2.45. On their own k-mesh, these sums have 0.32 states per eV and atom at the Fermi level.", "The resistivity times λ is 27.8 × 10⁻¹⁶ Ω m² in the ab plane and 53.5 along c, with a harmonic mean of 33.1.", "A check of the slopes at some points suggests that the interpolation makes the plasma frequency about 5% too low."]}, "run_times": {"this_property": ["r²SCAN single point with band energies, 118 runs (20 atoms, 288 k-points, spin-polarised): from 38 s (bands at 42 k-points) to 2.8 min (bands at 285 k-points) on 16 vCPUs, summing to 2.7 h.", "BoltzTraP2, band interpolation and Boltzmann transport, 5 runs (20 atoms, 34 bands): from 10 s (42 irreducible k-points) to 2.0 min (3,045 irreducible k-points) on 4 vCPUs (AMD EPYC), summing to 3.2 min.", "BoltzTraP2, band interpolation and Boltzmann transport, 2 runs (20 atoms, 34 bands): 6.4 min (7,959 irreducible k-points) and 32 min (16,536 irreducible k-points) on 32 vCPUs (AMD EPYC).", "Together these used 64 vCPU-hours."]}}